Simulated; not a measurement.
{"material": "Hf₂Au on β-Ga₂O₃(001)", "family": "contacts to zinc oxide and gallium oxide", "design": {"semiconductor": "beta-Ga2O3", "face": "(001)", "contact": "Hf2Au"}, "name": "Hf₂Au on β-Ga₂O₃(001)", "semiconductor": "beta-Ga2O3", "semiconductor_face": "(001)", "contact": "Hf2Au", "contact_structure": "relaxed from COD 1510176", "contact_space_group": "I4/mmm", "spin": "none, so any magnetic order is left out", "terminating_element": null, "segregated_element": null, "method": "Periodic cells of alternating semiconductor and contact, each with two interfaces and its own orientation of the contact, which takes the strain. The learned potential PET-MAD chose each cell's endings and arrangement. The DFT code then relaxed all but the semiconductor's middle in r²SCAN (PAW, 480 eV). A barrier joins r²SCAN's Fermi level to the bulk's HSE06 band edges through the electrostatic potential in that middle. It and the interface energy are means of the cell's two interfaces. The interface energy is against the bulk semiconductor and the strained contact, whose strain energy is the learned potential's, at the chemical potentials given, which are in the middle of any range that is left free, and against the pure element for any added atoms. That with no reservoir has each cell at the potentials that favour it least, of those that the two crystals allow. A relaxation has settled once its forces are under 0.12 eV/Å and the next step promises under 0.03 eV, or once they are under 0.35 eV/Å and two steps have gained under 0.03 eV.", "check_against_measurements": {"summary": "This method failed its comparison with measurements on such contacts. Against published electron barriers of 28 contacts on ZnO and β-Ga₂O₃, it was 0.57 eV off (root mean square), and 0.28 eV too low on average. The difference between two contacts was 0.75 eV off, which is worse than the 0.25 eV of predicting none, as it makes barriers vary with the metal far more than measured ones do. Compounds and interface energies are unchecked. That comparison came before the search was made to favour stoichiometric faces, and a rerun of most of its cases was still worse than predicting none. The calculated gaps of ZnO and β-Ga₂O₃ are only 2.50 and 4.19 eV, against a measured 3.35 (as quoted in Allen's thesis, University of Canterbury, 2008) and 4.88 (as quoted by Mock et al., Physical Review B 96, 245205, 2017), so hole barriers are probably too low. So these values are this method's, and aren't known to be a real contact's.", "properties": {}}, "notes": ["every interface is clean and at 0 K; the search lets the outer 3 to 4 Å of each crystal mix, which for a reactive metal can take up most or all of the contact, as that may be only 11 Å thick", "the search is short and can miss the lowest arrangement, and the barriers have no image lowering or band bending", "the k-mesh is shifted to leave out the zone's centre, so states at a band's very edge aren't sampled; a negative barrier means that the Fermi level lies in the band, and its size is rough", "in choosing the cells, any more or less O than a stoichiometric face has was priced at whichever end of the semiconductor's range of chemical potentials favours it least"], "caution": "Some of these results are doubtful; see the notes after them.", "electron_barrier_eV": -0.16, "hole_barrier_eV": 4.35, "hse06_band_gap_eV": 4.19, "interface_energy_J_per_m2": -3.81, "interface_energy_with_no_reservoir_J_per_m2": -1.12, "values_are": "means over the cells", "cells_without_a_result": 0, "barrier_standard_error_eV": 0.19, "barrier_standard_error_is": "from the 0.27 eV by which such a contact's cells usually scatter", "chemical_potentials_against_the_elements_eV": {"Ga": -2.61, "O": -1.74, "Hf": -0.35, "Au": -0.69}, "cells": [{"contact_face": "(101)", "contact_strains_percent": [-1.5, -3.4], "area_angstrom2": 37.2, "formula": "Au8Ga32Hf21O55", "electron_barrier_eV": -0.22, "hole_barrier_eV": 4.4, "interface_energy_J_per_m2": -4.11, "rough_electron_barriers_at_the_semiconductors_upper_and_lower_faces_from_the_field_in_its_middle_eV": [-0.04, -0.4], "k_mesh": [4, 4, 1], "largest_force_eV_per_angstrom": 0.274, "relaxation_settled": true, "thickest_mixed_layer_angstrom": 2.3, "contact_atoms": 29, "contact_atoms_over_3.6_angstrom_from_the_semiconductors": 15, "structure_from_the_learned_potential": {"lattice_angstrom": [[-6.077, 0.0, 0.0], [1.519, -6.128, 0.0], [0.107, 1.068, 40.884]], "species": ["Hf", "Hf", "Au", "Au", "Hf", "Hf", "Hf", "O", "O", "O", "O", "Hf", "O", "Ga", "O", "Hf", "O", "Ga", "Ga", "Ga", "O", "O", "O", "O", "Ga", "Ga", "O", "O", "Ga", "Ga", "O", "O", "O", "O", "Ga", "Ga", "O", "O", "Ga", "Ga", "O", "O", "O", "O", "Ga", "Ga", "O", "O", "Ga", "Ga", "O", "O", "O", "O", "Ga", "Ga", "O", "O", "Ga", "Ga", "O", "O", "O", "O", "Ga", "Ga", "O", "O", "Ga", "Ga", "O", "O", "O", "O", "Ga", "Ga", "O", "O", "Ga", "Ga", "O", "O", "O", "O", "Ga", "Ga", "O", "O", "Ga", "Ga", "O", "O", "O", "O", "Hf", "Hf", "O", "O", "Hf", "Hf", "Au", "Au", "Hf", "Hf", "Hf", "Hf", "Au", "Au", "Hf", "Hf", "Hf", "Hf", "Au", "Au", "Hf", "Hf"], "cartesian_positions_angstrom": [[-1.245, -2.945, -17.347], [-0.567, -6.091, -17.319], [0.623, -0.659, -16.702], [1.288, -3.974, -16.509], [-3.334, -1.852, -15.21], [-2.143, -4.94, -15.092], [0.865, -6.251, -14.185], [-1.675, -1.959, -14.0], [-4.954, -1.682, -13.825], [-0.603, -4.862, -13.572], [-3.606, -4.996, -13.475], [-0.215, -2.984, -12.93], [-0.422, -0.988, -11.911], [-4.336, -1.14, -11.839], [-4.697, -3.124, -11.616], [-3.208, -4.498, -11.531], [-1.716, -3.163, -11.466], [-1.279, -1.686, -10.354], [-1.504, -5.508, -9.452], [-4.474, -5.472, -9.281], [-2.682, -1.332, -9.165], [-0.013, -1.359, -8.963], [0.07, -5.458, -8.043], [-2.983, -5.61, -7.953], [-1.523, -1.27, -7.496], [-4.603, -1.318, -7.395], [-4.51, -3.215, -7.368], [-1.504, -3.216, -7.352], [-2.997, -4.121, -6.792], [0.023, -4.076, -6.803], [-0.032, -1.058, -6.296], [-3.032, -1.073, -6.33], [-3.037, -4.623, -5.059], [0.004, -4.605, -5.073], [0.0, -1.377, -4.484], [-3.038, -1.377, -4.484], [-4.557, -2.371, -4.196], [-1.519, -2.371, -4.196], [-4.557, -4.28, -3.866], [-1.519, -4.28, -3.866], [0.0, -0.043, -3.178], [-3.038, -0.043, -3.178], [-3.038, -4.115, -2.462], [0.0, -4.115, -2.462], [-3.038, -6.005, -1.775], [0.0, -6.005, -1.775], [-4.557, -1.787, -1.445], [-1.519, -1.787, -1.445], [-3.038, -2.78, -1.156], [0.0, -2.78, -1.156], [-4.557, -5.652, -0.616], [-1.519, -5.652, -0.616], [-3.038, -3.248, 0.616], [0.0, -3.248, 0.616], [-4.557, -6.119, 1.156], [-1.519, -6.119, 1.156], [-4.557, -0.985, 1.445], [-1.519, -0.985, 1.445], [-4.557, -2.894, 1.775], [-1.519, -2.894, 1.775], [-4.557, -4.785, 2.462], [-1.519, -4.785, 2.462], [-3.038, -2.729, 3.178], [0.0, -2.729, 3.178], [-3.038, -4.619, 3.866], [0.0, -4.619, 3.866], [-4.557, -0.401, 4.196], [-1.519, -0.401, 4.196], [-3.038, -1.394, 4.484], [0.0, -1.394, 4.484], [-4.557, -4.25, 5.064], [-1.519, -4.251, 5.063], [-3.04, -1.844, 6.29], [0.001, -1.844, 6.29], [-1.515, -4.72, 6.805], [-4.557, -4.716, 6.806], [0.002, -5.688, 7.223], [-3.037, -5.68, 7.231], [-1.519, -1.48, 7.405], [-4.558, -1.475, 7.41], [-1.514, -3.394, 8.172], [-4.561, -3.398, 8.181], [-3.046, -1.321, 8.845], [0.015, -1.325, 8.849], [-3.033, -3.204, 9.458], [0.0, -3.197, 9.518], [-0.006, -5.084, 10.052], [-3.044, -5.07, 10.079], [-3.043, 0.0, 10.139], [-0.009, 0.004, 10.119], [-1.49, -2.756, 10.797], [-4.56, -2.85, 10.848], [-3.065, -0.73, 11.856], [-0.017, -0.637, 11.892], [-3.011, -2.817, 12.408], [-0.003, -2.739, 12.573], [-1.553, -4.442, 12.744], [-4.584, -4.312, 13.16], [-3.087, -5.918, 13.199], [-0.054, -5.98, 13.232], [-3.326, -1.579, 14.789], [-1.375, -3.59, 15.161], [-4.652, -4.304, 15.559], [0.158, -1.305, 15.631], [-2.174, -5.544, 16.961], [-2.828, -2.359, 17.282], [-0.117, -3.269, 17.86], [-0.932, -0.064, 17.829], [-3.936, -4.27, 19.258], [-4.763, -1.221, 19.268], [-1.184, -5.178, 20.034], [-1.913, -2.086, 20.145], [0.385, -3.157, 21.482], [-0.345, -0.0, 21.417], [-2.946, -3.956, 22.256], [-3.764, -0.976, 22.271]]}, "structure_relaxed_in_r2scan": {"lattice_angstrom": [[-6.077, 0.0, 0.0], [1.519, -6.128, 0.0], [-0.073, 1.033, 40.881]], "species": ["Hf", "Hf", "Au", "Au", "Hf", "Hf", "Hf", "O", "O", "O", "O", "Hf", "O", "Ga", "O", "Hf", "O", "Ga", "Ga", "Ga", "O", "O", "O", "O", "Ga", "Ga", "O", "O", "Ga", "Ga", "O", "O", "O", "O", "Ga", "Ga", "O", "O", "Ga", "Ga", "O", "O", "O", "O", "Ga", "Ga", "O", "O", "Ga", "Ga", "O", "O", "O", "O", "Ga", "Ga", "O", "O", "Ga", "Ga", "O", "O", "O", "O", "Ga", "Ga", "O", "O", "Ga", "Ga", "O", "O", "O", "O", "Ga", "Ga", "O", "O", "Ga", "Ga", "O", "O", "O", "O", "Ga", "Ga", "O", "O", "Ga", "Ga", "O", "O", "O", "O", "Hf", "Hf", "O", "O", "Hf", "Hf", "Au", "Au", "Hf", "Hf", "Hf", "Hf", "Au", "Au", "Hf", "Hf", "Hf", "Hf", "Au", "Au", "Hf", "Hf"], "cartesian_positions_angstrom": [[-1.216, -2.916, -17.273], [-0.529, -6.042, -17.321], [0.68, -0.601, -16.717], [1.405, -3.933, -16.582], [-3.284, -1.831, -15.217], [-2.226, -4.812, -15.127], [0.746, -5.931, -14.348], [-1.914, -1.399, -13.77], [-5.039, -1.556, -13.875], [-0.73, -4.72, -13.587], [-3.646, -4.921, -13.525], [-0.47, -2.742, -13.167], [-0.396, -0.96, -11.744], [-4.49, -1.128, -11.878], [-4.854, -3.112, -11.732], [-3.354, -4.382, -11.619], [-1.832, -3.105, -11.519], [-1.26, -1.768, -10.332], [-1.522, -5.527, -9.531], [-4.466, -5.482, -9.31], [-2.64, -1.324, -9.131], [-0.01, -1.355, -8.899], [0.082, -5.459, -8.041], [-2.976, -5.602, -7.97], [-1.524, -1.244, -7.474], [-4.616, -1.303, -7.395], [-4.503, -3.197, -7.29], [-1.5, -3.19, -7.253], [-2.991, -4.143, -6.8], [0.027, -4.096, -6.807], [-0.023, -1.002, -6.264], [-3.044, -1.026, -6.306], [-3.036, -4.616, -5.038], [0.006, -4.599, -5.047], [0.0, -1.377, -4.484], [-3.038, -1.377, -4.484], [-4.557, -2.371, -4.196], [-1.519, -2.371, -4.196], [-4.557, -4.28, -3.866], [-1.519, -4.28, -3.866], [0.0, -0.043, -3.178], [-3.038, -0.043, -3.178], [-3.038, -4.115, -2.462], [0.0, -4.115, -2.462], [-3.038, -6.005, -1.775], [0.0, -6.005, -1.775], [-4.557, -1.787, -1.445], [-1.519, -1.787, -1.445], [-3.038, -2.78, -1.156], [0.0, -2.78, -1.156], [-4.557, -5.652, -0.616], [-1.519, -5.652, -0.616], [-3.038, -3.248, 0.616], [0.0, -3.248, 0.616], [-4.557, -6.119, 1.156], [-1.519, -6.119, 1.156], [-4.557, -0.985, 1.445], [-1.519, -0.985, 1.445], [-4.557, -2.894, 1.775], [-1.519, -2.894, 1.775], [-4.557, -4.785, 2.462], [-1.519, -4.785, 2.462], [-3.038, -2.729, 3.178], [0.0, -2.729, 3.178], [-3.038, -4.619, 3.866], [0.0, -4.619, 3.866], [-4.557, -0.401, 4.196], [-1.519, -0.401, 4.196], [-3.038, -1.394, 4.484], [0.0, -1.394, 4.484], [-4.558, -4.268, 5.032], [-1.518, -4.271, 5.032], [-3.038, -1.859, 6.262], [0.003, -1.857, 6.265], [-1.516, -4.724, 6.806], [-4.558, -4.718, 6.807], [0.004, -5.71, 7.145], [-3.039, -5.703, 7.142], [-1.516, -1.503, 7.412], [-4.556, -1.496, 7.414], [-1.514, -3.398, 8.133], [-4.556, -3.401, 8.147], [-3.046, -1.305, 8.797], [0.017, -1.32, 8.819], [-3.031, -3.199, 9.479], [0.006, -3.196, 9.558], [-0.0, -5.102, 9.984], [-3.03, -5.095, 9.988], [-3.036, -0.013, 10.14], [0.005, 0.002, 10.117], [-1.527, -2.752, 10.708], [-4.531, -2.868, 10.786], [-3.063, -0.716, 11.85], [0.01, -0.61, 11.882], [-2.967, -2.782, 12.458], [0.03, -2.667, 12.653], [-1.52, -4.423, 12.684], [-4.565, -4.305, 13.139], [-3.063, -5.858, 13.25], [-0.036, -5.935, 13.22], [-3.43, -1.573, 14.816], [-1.486, -3.652, 15.127], [-4.677, -4.286, 15.582], [0.03, -1.324, 15.602], [-2.239, -5.573, 16.972], [-2.893, -2.454, 17.302], [-0.164, -3.303, 17.8], [-0.999, -0.122, 17.837], [-4.029, -4.326, 19.265], [-4.829, -1.27, 19.258], [-1.265, -5.222, 20.03], [-1.999, -2.148, 20.12], [0.281, -3.177, 21.514], [-0.476, -0.057, 21.443], [-3.051, -3.975, 22.203], [-3.858, -0.967, 22.223]]}}, {"contact_face": "(101)", "contact_strains_percent": [1.1, -5.9], "area_angstrom2": 37.2, "formula": "Au8Ga32Hf18O54", "electron_barrier_eV": -0.1, "hole_barrier_eV": 4.29, "interface_energy_J_per_m2": -3.51, "rough_electron_barriers_at_the_semiconductors_upper_and_lower_faces_from_the_field_in_its_middle_eV": [-0.35, 0.14], "k_mesh": [4, 4, 1], "largest_force_eV_per_angstrom": 0.075, "relaxation_settled": true, "thickest_mixed_layer_angstrom": 1.8, "contact_atoms": 26, "contact_atoms_over_3.6_angstrom_from_the_semiconductors": 11, "structure_from_the_learned_potential": {"lattice_angstrom": [[-6.077, 0.0, 0.0], [1.519, -6.128, 0.0], [1.59, 0.994, 37.827]], "species": ["Hf", "Hf", "Hf", "Hf", "O", "Au", "Au", "Hf", "Hf", "O", "O", "O", "O", "Ga", "Ga", "O", "O", "Ga", "Ga", "O", "O", "O", "O", "Ga", "Ga", "O", "O", "Ga", "Ga", "O", "O", "O", "O", "Ga", "Ga", "O", "O", "Ga", "Ga", "O", "O", "O", "O", "Ga", "Ga", "O", "O", "Ga", "Ga", "O", "O", "O", "O", "Ga", "Ga", "O", "O", "Ga", "Ga", "O", "O", "O", "O", "Ga", "Ga", "O", "O", "Ga", "Ga", "O", "O", "O", "O", "Ga", "Ga", "O", "O", "Ga", "Ga", "O", "O", "O", "O", "Ga", "Ga", "O", "Ga", "O", "Ga", "O", "O", "O", "Hf", "Hf", "O", "O", "Hf", "Hf", "Au", "Au", "Hf", "Hf", "Hf", "Hf", "Au", "Au", "Hf", "Hf", "Hf", "Hf", "Au", "Au"], "cartesian_positions_angstrom": [[-1.53, -0.473, -15.988], [-4.572, -0.569, -15.978], [-3.113, -2.906, -14.818], [0.064, -2.877, -14.57], [-1.581, -1.765, -14.242], [-1.57, -5.161, -14.037], [-4.496, -5.192, -14.045], [-4.533, -0.806, -12.436], [-1.502, -0.621, -12.436], [-0.017, -2.089, -11.97], [-2.991, -2.019, -11.873], [-3.049, -6.032, -10.68], [0.002, -5.975, -10.652], [-0.003, -2.8, -10.181], [-3.029, -2.787, -10.146], [-4.551, -3.78, -10.024], [-1.52, -3.793, -10.008], [-4.553, -5.662, -9.468], [-1.527, -5.668, -9.47], [-0.004, -1.457, -8.884], [-3.038, -1.446, -8.859], [-3.04, -5.498, -8.133], [0.003, -5.5, -8.125], [-1.52, -1.29, -7.418], [-4.558, -1.295, -7.418], [-4.557, -3.211, -7.202], [-1.52, -3.208, -7.198], [-3.038, -4.171, -6.788], [-0.001, -4.172, -6.79], [0.001, -0.943, -6.293], [-3.04, -0.938, -6.289], [-3.039, -4.652, -5.048], [-0.0, -4.65, -5.048], [0.0, -1.377, -4.484], [-3.038, -1.377, -4.484], [-4.557, -2.371, -4.196], [-1.519, -2.371, -4.196], [-4.557, -4.28, -3.866], [-1.519, -4.28, -3.866], [0.0, -0.043, -3.178], [-3.038, -0.043, -3.178], [-3.038, -4.115, -2.462], [0.0, -4.115, -2.462], [-3.038, -6.005, -1.775], [0.0, -6.005, -1.775], [-4.557, -1.787, -1.445], [-1.519, -1.787, -1.445], [-3.038, -2.78, -1.156], [0.0, -2.78, -1.156], [-4.557, -5.652, -0.616], [-1.519, -5.652, -0.616], [-3.038, -3.248, 0.616], [0.0, -3.248, 0.616], [-4.557, -6.119, 1.156], [-1.519, -6.119, 1.156], [-4.557, -0.985, 1.445], [-1.519, -0.985, 1.445], [-4.557, -2.894, 1.775], [-1.519, -2.894, 1.775], [-4.557, -4.785, 2.462], [-1.519, -4.785, 2.462], [-3.038, -2.729, 3.178], [0.0, -2.729, 3.178], [-3.038, -4.619, 3.866], [0.0, -4.619, 3.866], [-4.557, -0.401, 4.196], [-1.519, -0.401, 4.196], [-3.038, -1.394, 4.484], [0.0, -1.394, 4.484], [-4.557, -4.262, 5.066], [-1.519, -4.239, 5.048], [-3.036, -1.824, 6.296], [-0.003, -1.819, 6.301], [-1.518, -4.723, 6.777], [-4.556, -4.748, 6.807], [-0.011, -5.678, 7.226], [-3.025, -5.677, 7.234], [-4.562, -1.462, 7.423], [-1.514, -1.462, 7.432], [-4.552, -3.394, 8.137], [-1.524, -3.412, 8.151], [-3.032, -1.352, 8.844], [0.004, -1.32, 8.9], [0.01, -3.225, 9.405], [-3.05, -3.265, 9.426], [0.037, -5.074, 10.036], [-3.026, 0.049, 10.035], [-3.064, -5.094, 10.077], [-0.003, -0.148, 10.481], [-1.502, -2.857, 10.787], [-4.534, -2.843, 10.8], [-3.01, -0.631, 11.8], [0.029, -2.807, 12.353], [-3.0, -2.737, 12.377], [-1.483, -4.252, 13.036], [-4.5, -4.272, 13.069], [0.054, -5.932, 13.102], [-2.994, -5.914, 13.117], [0.06, -1.446, 14.779], [-2.982, -1.458, 14.821], [-1.464, -3.935, 15.298], [-4.504, -3.923, 15.307], [-1.457, -0.04, 16.718], [-4.5, -0.042, 16.728], [-2.975, -2.562, 17.478], [0.055, -2.566, 17.45], [-1.455, -4.608, 18.865], [-4.504, -4.614, 18.829], [-1.449, -1.058, 19.677], [-4.506, -1.071, 19.698], [-3.003, -3.197, 20.974], [0.086, -3.164, 21.033]]}, "structure_relaxed_in_r2scan": {"lattice_angstrom": [[-6.077, 0.0, 0.0], [1.519, -6.128, 0.0], [1.497, 1.103, 37.957]], "species": ["Hf", "Hf", "Hf", "Hf", "O", "Au", "Au", "Hf", "Hf", "O", "O", "O", "O", "Ga", "Ga", "O", "O", "Ga", "Ga", "O", "O", "O", "O", "Ga", "Ga", "O", "O", "Ga", "Ga", "O", "O", "O", "O", "Ga", "Ga", "O", "O", "Ga", "Ga", "O", "O", "O", "O", "Ga", "Ga", "O", "O", "Ga", "Ga", "O", "O", "O", "O", "Ga", "Ga", "O", "O", "Ga", "Ga", "O", "O", "O", "O", "Ga", "Ga", "O", "O", "Ga", "Ga", "O", "O", "O", "O", "Ga", "Ga", "O", "O", "Ga", "Ga", "O", "O", "O", "O", "Ga", "Ga", "O", "Ga", "O", "Ga", "O", "O", "O", "Hf", "Hf", "O", "O", "Hf", "Hf", "Au", "Au", "Hf", "Hf", "Hf", "Hf", "Au", "Au", "Hf", "Hf", "Hf", "Hf", "Au", "Au"], "cartesian_positions_angstrom": [[-1.516, -0.512, -16.107], [-4.556, -0.598, -16.111], [-3.106, -2.859, -14.828], [0.051, -2.918, -14.816], [-1.51, -1.782, -14.278], [-1.586, -5.216, -14.122], [-4.517, -5.134, -14.026], [-4.567, -0.736, -12.452], [-1.523, -0.6, -12.498], [-0.029, -1.991, -11.841], [-3.024, -1.992, -11.855], [-3.04, -6.019, -10.639], [-0.003, -5.999, -10.628], [-0.008, -2.786, -10.17], [-3.035, -2.781, -10.178], [-4.557, -3.763, -9.928], [-1.524, -3.774, -9.922], [-4.56, -5.66, -9.496], [-1.521, -5.666, -9.493], [-0.004, -1.456, -8.821], [-3.038, -1.456, -8.823], [-3.041, -5.502, -8.102], [-0.0, -5.502, -8.095], [-1.52, -1.281, -7.43], [-4.559, -1.283, -7.433], [-4.558, -3.193, -7.101], [-1.52, -3.192, -7.1], [-3.039, -4.175, -6.794], [-0.001, -4.174, -6.791], [0.001, -0.926, -6.262], [-3.04, -0.925, -6.262], [-3.038, -4.636, -5.019], [-0.0, -4.636, -5.018], [0.0, -1.377, -4.484], [-3.038, -1.377, -4.484], [-4.557, -2.371, -4.196], [-1.519, -2.371, -4.196], [-4.557, -4.28, -3.866], [-1.519, -4.28, -3.866], [0.0, -0.043, -3.178], [-3.038, -0.043, -3.178], [-3.038, -4.115, -2.462], [0.0, -4.115, -2.462], [-3.038, -6.005, -1.775], [0.0, -6.005, -1.775], [-4.557, -1.787, -1.445], [-1.519, -1.787, -1.445], [-3.038, -2.78, -1.156], [0.0, -2.78, -1.156], [-4.557, -5.652, -0.616], [-1.519, -5.652, -0.616], [-3.038, -3.248, 0.616], [0.0, -3.248, 0.616], [-4.557, -6.119, 1.156], [-1.519, -6.119, 1.156], [-4.557, -0.985, 1.445], [-1.519, -0.985, 1.445], [-4.557, -2.894, 1.775], [-1.519, -2.894, 1.775], [-4.557, -4.785, 2.462], [-1.519, -4.785, 2.462], [-3.038, -2.729, 3.178], [0.0, -2.729, 3.178], [-3.038, -4.619, 3.866], [0.0, -4.619, 3.866], [-4.557, -0.401, 4.196], [-1.519, -0.401, 4.196], [-3.038, -1.394, 4.484], [0.0, -1.394, 4.484], [-4.556, -4.274, 5.033], [-1.517, -4.259, 5.019], [-3.027, -1.835, 6.27], [0.007, -1.846, 6.265], [-1.51, -4.726, 6.779], [-4.546, -4.74, 6.805], [0.003, -5.698, 7.14], [-3.021, -5.703, 7.128], [-4.556, -1.482, 7.434], [-1.496, -1.482, 7.44], [-4.532, -3.401, 8.11], [-1.51, -3.415, 8.113], [-3.016, -1.344, 8.814], [0.019, -1.336, 8.833], [0.03, -3.234, 9.432], [-3.026, -3.266, 9.459], [0.055, -5.095, 10.01], [-3.006, 0.035, 10.056], [-3.039, -5.119, 9.984], [0.028, -0.162, 10.466], [-1.49, -2.857, 10.723], [-4.521, -2.856, 10.736], [-3.014, -0.618, 11.808], [0.038, -2.838, 12.373], [-2.99, -2.718, 12.411], [-1.512, -4.274, 13.006], [-4.501, -4.32, 13.021], [0.022, -5.922, 13.158], [-3.01, -5.921, 13.153], [0.035, -1.443, 14.759], [-3.008, -1.475, 14.861], [-1.488, -3.959, 15.285], [-4.529, -3.967, 15.284], [-1.497, -0.022, 16.752], [-4.529, -0.03, 16.762], [-3.01, -2.563, 17.47], [0.03, -2.57, 17.394], [-1.504, -4.589, 18.866], [-4.547, -4.583, 18.843], [-1.507, -1.007, 19.706], [-4.555, -1.022, 19.713], [-3.042, -3.15, 21.083], [-0.011, -3.095, 21.105]]}}], "notes_on_the_results": {"notes": ["in cells 1 and 2 one or more of the contact's atoms have at least four O neighbours, as in their oxide, which the mixed layer's thickness can miss; the barrier is that of this reacted interface", "in cells 1 and 2 the two interfaces together hold much more O than the semiconductor's formula gives, as the search could add and remove atoms; a real contact with less O to draw on could have another barrier", "at electron barriers under 0.31 eV the Fermi level is inside r²SCAN's own conduction band, whose electrons may hold the barrier up", "in all of its cells the two crystals have mixed, so the interface isn't abrupt: the barrier there is that of the mixed layer found, and not of the contact's own crystal and face, and the interface energy includes the heat of that reaction, as far as this thin cell and short search let it go", "the search could add or remove atoms at the chemical potentials given, as if from a reservoir, and the interface energy includes what that gained; had the two crystals been their only source, with pure elements left over, the same cells would give −1.12 J/m², or less if those elements reacted in turn", "the valence edge is the highest level on the k-mesh, without spin–orbit coupling, so the gap and the hole barrier may be a little over this method's converged values"]}, "run_times": ["structure search with the learned potential PET-MAD, 3 runs (112 to 116 atoms): 485 to 568 s each on 16 vCPUs (AMD EPYC).", "r²SCAN relaxation, 2 runs (112 to 116 atoms): 94 to 720 s each on 16 vCPUs (Intel Xeon).", "r²SCAN single point (116 atoms): 391 s on 16 vCPUs (AMD EPYC).", "r²SCAN single point (112 atoms): 108 s on 16 vCPUs (Intel Xeon)."]}